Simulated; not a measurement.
{"formula": "Ca(OH)2", "space_group": "P-3m1", "property": "the phonon spectrum, its stability, and the vibrational entropy and zero-point energy", "method": {"name": "harmonic phonons, starting from the crystal as relaxed in r²SCAN+rVV10", "program": "dft", "settings": {"functional": "PBEsol"}, "run_in": "PBEsol", "as_run": ["The crystal was first relaxed again in that method, from 10.50 to 10.47 Å³ per atom. That method has no dispersion forces, so the low modes that move whole layers, chains or molecules are unsure.", "The LO–TO splitting is from Born charges and ε∞ found by perturbation theory with PBEsol."], "by_quantity": ["highest phonon at Γ without LO–TO splitting: PBEsol, harmonic, on the crystal relaxed again in that"], "in_general": "Force constants come from frozen waves, after relaxing the crystal again if the functional is another, and the LO–TO splitting from Born charges. Anharmonicity is left out, so a structure that heat keeps stable can have imaginary modes. Soft modes depend strongly on the cell, and therefore on the functional. Nine in ten simple crystals' entropies lie within 6% of measured ones (76 tests; CRC Handbook; Robie and Hemingway, 1995). The DFT code gives the forces and Born charges. Our own scripts find the force constants and frequencies at the calculated wavevectors. phonopy interpolates between them, and the scripts sum over its modes."}, "caution": "Some of these results are doubtful; see the notes after them.", "structure": {"cell": {"a": 3.568, "c": 4.762}, "sites": [["Ca", "1a", 0, 0, 0], ["O", "2d", "1/3", "2/3", 0.2402], ["H", "2d", "1/3", "2/3", 0.4426]], "relaxed_in": "r²SCAN+rVV10", "starting_structure": "a measured one from the Crystallography Open Database"}, "values": {"has_no_imaginary_phonon_by_PBEsol": false, "lowest_optical_phonon_at_Γ_(negative_if_imaginary)_by_PBEsol_in_cm⁻¹": 248, "highest_phonon_at_Γ_without_the_LO_shift_by_PBEsol_in_cm⁻¹": 3660, "lowest_phonon_among_the_waves_that_double_the_cell_(negative_if_imaginary)_by_PBEsol_in_cm⁻¹": 46, "most_imaginary_phonon_(negative_or_0_if_there_is_none)_by_PBEsol_in_cm⁻¹": -96, "top_of_the_phonon_spectrum_by_PBEsol_in_cm⁻¹": 3676, "mean_phonon_frequency_by_PBEsol_in_cm⁻¹": null, "ratio_of_the_lowest_phonon_gap's_upper_edge_to_its_lower_(1_if_there_is_no_gap)_by_PBEsol": null, "zero-point_energy_by_PBEsol_in_meV_per_atom": null, "vibrational_entropy_at_298_K_by_PBEsol_in_J/(K·mol_of_atoms)": null, "harmonic_heat_capacity_at_298_K_by_PBEsol_in_J/(K·mol_of_atoms)": null}, "notes_on_the_results": {"notes": ["Harmonic phonons with PBEsol, by frozen waves at 13 distinct wavevectors, interpolated by phonopy from a superlattice that is at least 14 Å across. One more wave was calculated, where the interpolation was imaginary. The crystal was first relaxed again in that method, from 10.50 to 10.47 Å³ per atom. That method has no dispersion forces, so the low modes that move whole layers, chains or molecules are unsure. The LO–TO splitting is from Born charges and ε∞ found by perturbation theory with PBEsol.", "Structure in PBEsol: {\"group\": \"P-3m1\", \"cell\": {\"a\": 3.561, \"c\": 4.766}, \"sites\": [[\"Ca\", \"1a\", 0, 0, 0], [\"O\", \"2d\", \"1/3\", \"2/3\", 0.2389], [\"H\", \"2d\", \"1/3\", \"2/3\", 0.4434]]} Neighbours: Ca has 6 O at 2.35 Å [CaO₆ octahedron, angles 81 to 99°]. O has 1 H at 0.98 Å and 3 Ca at 2.35 Å. H has 1 O at 0.98 Å, and faces 3 O at 2.55 Å (O–H···O 126°). The shortest Ca–Ca distance is 3.56 Å.", "Stability: there are imaginary modes at 2 of the 14 wavevectors that were calculated. The lowest mode is 96i cm⁻¹ at K. It has 70% of its kinetic energy on H and 30% on Ca. H moves furthest. So the crystal would distort at 0 K, unless zero-point motion prevents it. Heat can make such a structure stable, which harmonic phonons can't show.", "At Γ the optical modes are at 248 (×2), 268 (×2), 326 (×2), 344, 366, 709 (×2), 3631 and 3660 cm⁻¹. That is without the field of a longitudinal wave, with which the highest is 3676 cm⁻¹. No mode elsewhere is higher.", "On the zone's boundary, where a wave doubles the cell, the lowest mode at each point is 46 cm⁻¹ at A, 111 cm⁻¹ at M and 115 cm⁻¹ at L.", "The following don't count as values, since they need every mode to be real. With every imaginary mode, which is 0.4% of all, taken as a real one of the same size, the sums over the zone give a mean frequency of 783 cm⁻¹, a zero-point energy of 145.6 meV per atom, and at 298 K an entropy of 17.5 and a heat capacity of 16.9 J/(K·mol of atoms). The lowest gap in the spectrum runs from 373 to 449 cm⁻¹.", "Dispersion: every mode's frequency in cm⁻¹ along three lines from Γ, in the reciprocal axes of the conventional cell, up to the wave that doubles the primitive cell. A point with * is interpolated. At ζ = 0 the modes have the field of a long wave along that line. A mode with * that lies below the lowest calculated one may be the interpolation's own error.", "Along (ζ, 0, 0), ζ = 0: 0 (×3), 248 (×2), 268, 320, 326, 344, 366, 586, 709 (×2), 3631, 3660; ζ = 1/8*: 31, 52, 91, 241, 256, 272, 309, 312, 336, 371, 578, 717, 719, 3631, 3658; ζ = 1/4: 67, 96, 172, 222, 266, 273, 292, 292, 316, 373, 564, 734, 743, 3632, 3653; ζ = 3/8*: 98, 127, 182, 230, 258, 272, 289, 293, 304, 364, 544, 756, 764, 3634, 3647; ζ = 1/2: 111, 138, 164, 253, 256, 258, 289, 299, 312, 355, 532, 768, 771, 3635, 3644.", "Along (ζ, ζ, 0), ζ = 0: as above; ζ = 1/6*: 73, 129, 184, 212, 258, 276, 284, 294, 318, 369, 569, 701, 779, 3633, 3651; ζ = 1/4: 31i, 168, 194, 233, 257, 264, 280, 302, 316, 348, 584, 677, 822, 3635, 3644; ζ = 1/3: 96i, 175, 242 (×2), 253 (×2), 276, 314 (×2), 329, 629 (×2), 840, 3638 (×2); ζ = 1/2: 111, 138, 164, 253, 256, 258, 289, 299, 312, 355, 532, 768, 771, 3635, 3644.", "Along (0, 0, ζ), ζ = 0: 0 (×3), 248 (×2), 268 (×2), 326 (×2), 366, 449, 709 (×2), 3631, 3676; ζ = 1/8*: 18 (×2), 39, 243 (×2), 273 (×2), 329 (×2), 364, 449, 706 (×2), 3631, 3676; ζ = 1/4: 33 (×2), 73, 235 (×2), 279 (×2), 340 (×2), 357, 451, 700 (×2), 3631, 3676; ζ = 3/8*: 43 (×2), 98, 230 (×2), 282 (×2), 350, 352 (×2), 452, 694 (×2), 3632, 3675; ζ = 1/2: 46 (×2), 106, 229 (×2), 283 (×2), 347, 358 (×2), 452, 692 (×2), 3632, 3675."], "on_the_method": {"caveats": ["Harmonic phonons with PBEsol, by frozen waves at 13 distinct wavevectors, interpolated by phonopy from a superlattice that is at least 14 Å across. One more wave was calculated, where the interpolation was imaginary. The crystal was first relaxed again in that method, from 10.50 to 10.47 Å³ per atom. That method has no dispersion forces, so the low modes that move whole layers, chains or molecules are unsure.", "Stability: there are imaginary modes at 2 of the 14 wavevectors that were calculated.", "The following don't count as values, since they need every mode to be real. With every imaginary mode, which is 0.4% of all, taken as a real one of the same size, the sums over the zone give a mean frequency of 783 cm⁻¹, a zero-point energy of 145.6 meV per atom, and at 298 K an entropy of 17.5 and a heat capacity of 16.9 J/(K·mol of atoms).", "Dispersion: every mode's frequency in cm⁻¹ along three lines from Γ, in the reciprocal axes of the conventional cell, up to the wave that doubles the primitive cell. A point with * is interpolated. At ζ = 0 the modes have the field of a long wave along that line. A mode with * that lies below the lowest calculated one may be the interpolation's own error."]}}, "run_times": {"this_calculation": ["PBEsol single point, 73 runs: from 1 s (5 atoms, 240 k-points) to 25 s (20 atoms, 96 k-points) on 4 vCPUs, summing to 17 min.", "PBEsol relaxation, 2 runs (5 atoms): 3 s (864 k-points, 2 steps) and 6 s (240 k-points, 9 steps) on 4 vCPUs (Intel Xeon).", "PBEsol single point with band energies, 2 runs (5 atoms, 240 k-points): 2 s (bands at 131 k-points) and 2 s (bands at 3 k-points) on 4 vCPUs (AMD EPYC).", "PBEsol DFPT permittivity and Born charges with their ground state (5 atoms, 240 k-points, 288-point k-mesh for the field's response in a reduced basis): 29 s on 4 vCPUs (AMD EPYC).", "phonopy, phonon spectrum and thermal properties from given force constants (5 atoms): 4 s on 4 vCPUs (AMD EPYC).", "phonopy, phonon dispersion from given force constants (5 atoms): 2 s on 4 vCPUs (AMD EPYC).", "Together these used 72 vCPU-minutes."]}}